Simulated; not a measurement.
{"formula": "CaCuScSeS2", "space_group": "Cmcm", "property": "effective masses", "method": {"name": "r²SCAN without spin–orbit coupling or phonons, as the bare bands' conductivity masses, averaged over each edge's carriers at 300 K", "program": "The DFT code and BoltzTraP2 26.3.1", "known_error": "In our tests against HSE06 with spin–orbit coupling, r²SCAN's mean masses were 8% off for the electrons of 12 semiconductors and 13% off for the holes of nine, which were mostly too light."}, "notes": ["A carrier's mass is the harmonic mean over directions.", "The distance to the next band is the least at one k-point, among the states within 0.1 eV of the edge.", "Coordinates of k are in the reciprocal axes of the conventional cell.", "The remaining notes are on the crystal's structure and ground state.", "r²SCAN puts Cu's and Ag's filled d levels too high, so such a compound's gap is typically 0.6 to 1.1 eV too narrow, and can close."], "structure": {"cell": {"a": 3.777, "b": 12.76, "c": 10.043}, "sites": [["Ca", "4c", 0, 0.2313, 0.25], ["Cu", "4c", 0, 0.5256, 0.25], ["Sc", "4a", 0, 0, 0], ["Se", "4c", 0, 0.9073, 0.25], ["S", "8f", 0, 0.3691, 0.5677]], "relaxed_in": "r²SCAN", "starting_structure": "a calculated one from the Open Quantum Materials Database"}, "values": {"electron_mass_mₑ": 0.95, "electron_masses_by_direction_mₑ": {"along a": 0.46, "along c": 1.7, "along b": 2.5}, "electron_density_of_states_mass_mₑ": 1.2, "effective_density_of_conduction_states_at_300_K_per_cm3": 3.5e+19, "conduction_bottom_at": "zone-boundary point k = (0, 1, 0)", "distance_to_the_next_conduction_band_eV": 0.12, "hole_mass_mₑ": 0.84, "hole_masses_by_direction_mₑ": {"along a": 0.43, "along c": 0.88, "along b": 9.3}, "hole_density_of_states_mass_mₑ": 1.5, "effective_density_of_valence_states_at_300_K_per_cm3": 4.7e+19, "valence_top_at": "Γ", "distance_to_the_next_valence_band_eV": 0.0}, "ground_state": {"method": "r²SCAN", "program": "dft", "energy_above_hull_meV_per_atom": 33, "magnetic_order": "none"}, "run_times": {"this_property": ["r²SCAN single point with band energies (12 atoms, 48 k-points, bands at 66 k-points): 16 s on 4 vCPUs (AMD EPYC).", "r²SCAN single point with band energies, 5 runs (12 atoms, 48 k-points): from 12 s (bands at 116 k-points) to 16 s (bands at 320 k-points) on 16 vCPUs (AMD EPYC), summing to 74 s.", "BoltzTraP2, band interpolation and Boltzmann transport (12 atoms, 5 bands, 544 irreducible k-points): 20 s on 4 vCPUs (AMD EPYC).", "Together these used 22 vCPU-minutes."]}}